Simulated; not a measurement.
{"formula": "La2YSnC", "space_group": "P4/mmm", "property": "plasma frequency and Fermi velocity", "method": {"name": "r²SCAN", "program": "The DFT code and BoltzTraP2 26.3.1", "known_error": "In our tests on 28 metals, its plasma frequencies missed the measured ones by 13% in the median and were mostly too high, most of all in the magnets Fe and FeSn, at 1.7 and 2.6 times the measured."}, "notes": ["BoltzTraP2 interpolated the bands from 150 irreducible k-points. The sums over the Fermi surface are at 300 K, without spin–orbit coupling. The plasma frequency is Drude's, unscreened. All electrons are taken to have one mean free path λ, which isn't calculated. Correlations that make electrons heavier are left out."], "values": {"plasma_frequency_eV": 3.01, "rms_fermi_velocity_1e5_m_per_s": 4.34, "resistivity_times_mean_free_path_1e-16_ohm_m2": 23.8, "lowest_plasma_frequency_eV": 2.95, "highest_plasma_frequency_eV": 3.12, "resistivity_times_mean_free_path_along_best_axis_1e-16_ohm_m2": 22.1, "resistivity_times_mean_free_path_along_worst_axis_1e-16_ohm_m2": 24.8}, "structure": {"cell": {"a": 5.217, "c": 4.943}, "sites": [["La", "2e", 0, 0.5, 0.5], ["Y", "1a", 0, 0, 0], ["Sn", "1c", 0.5, 0.5, 0], ["C", "1b", 0, 0, 0.5]], "relaxed_in": "r²SCAN", "starting_structure": "a calculated one from the Alexandria database"}, "ground_state": {"method": "r²SCAN", "program": "dft", "energy_above_hull_meV_per_atom": 37, "magnetic_order": "none"}, "notes_on_the_results": {"notes": ["The plasma frequency is 2.95 eV in the ab plane and 3.12 along c, with a root mean square of 3.01. On their own k-mesh, these sums have 0.50 states per eV and atom at the Fermi level.", "The resistivity times λ is 24.8 × 10⁻¹⁶ Ω m² in the ab plane and 22.1 along c, with a harmonic mean of 23.8."]}, "run_times": {"this_property": ["r²SCAN single point with band energies, 3 runs (5 atoms, 320 k-points): from 10 s (bands at 70 k-points) to 20 s (bands at 320 k-points) on 4 vCPUs (AMD EPYC), summing to 44 s.", "BoltzTraP2, band interpolation and Boltzmann transport, 2 runs (5 atoms, 5 bands): 3 s (70 irreducible k-points) and 3 s (150 irreducible k-points) on 4 vCPUs.", "Together these used 3.3 vCPU-minutes."]}}